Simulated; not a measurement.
{"formula": "Au3GaSb", "space_group": "P2_1/m", "property": "electric field gradients and quadrupole couplings", "method": {"name": "r²SCAN", "program": "dft", "known_error": "These runs use's own PAW data, which differ from the ground state's."}, "notes": ["The gradients are for atoms at rest. Vzz is the tensor's principal value of largest size. A coupling is the size of eQVzz/h, for the isotope's tabulated quadrupole moment Q (Stone, IAEA, INDC(NDS)-0833, 2021). A site's number counts its element's sites in the structure's order.", "Spin–orbit coupling is left out, which can move the gradients at and beside Au and Sb. In our tests it moved some heavy elements' by next to nothing, and Bi's in Bi₂Se₃ by over half."], "caution": "Some of these results are doubtful; see the notes after them.", "values": {"sites": {"Au1": {"Vzz_1e21_V_per_m2": 9.1, "asymmetry": 0.45, "Vzz_axis": "along its bonds to Au and Ga", "isotope": "197Au", "quadrupole_coupling_size_MHz": 120, "highest_NQR_line_MHz": 62.2}, "Au2": {"Vzz_1e21_V_per_m2": 33.3, "asymmetry": 0.88, "Vzz_axis": "at 86° to its shortest bond (to Sb)", "isotope": "197Au", "quadrupole_coupling_size_MHz": 441, "highest_NQR_line_MHz": 247}, "Au3": {"Vzz_1e21_V_per_m2": -17.0, "asymmetry": 0.84, "Vzz_axis": "along its bonds to Au and Sb", "isotope": "197Au", "quadrupole_coupling_size_MHz": 225, "highest_NQR_line_MHz": 125}, "Ga": {"Vzz_1e21_V_per_m2": -6.29, "asymmetry": 0.4, "isotope": "69Ga", "quadrupole_coupling_size_MHz": 26.0, "highest_NQR_line_MHz": 13.3}, "Sb": {"Vzz_1e21_V_per_m2": -14.1, "asymmetry": 0.58, "isotope": "121Sb", "quadrupole_coupling_size_MHz": 185, "highest_NQR_line_MHz": 52.5}}}, "structure": {"cell": {"a": 4.068, "b": 4.406, "c": 13.236, "beta": 102.17}, "sites": [["Au", "2e", 0.0781, 0.25, 0.444], ["Au", "2e", 0.3579, 0.25, 0.9466], ["Au", "2e", 0.458, 0.25, 0.2938], ["Ga", "2e", 0.5975, 0.25, 0.597], ["Sb", "2e", 0.8473, 0.25, 0.1572]], "relaxed_in": "r²SCAN", "starting_structure": "a calculated one from the Alexandria database"}, "ground_state": {"method": "r²SCAN", "program": "dft", "energy_above_hull_meV_per_atom": 79, "magnetic_order": "none"}, "notes_on_the_results": {"notes": ["By Löwdin's projections in the DFT code, Au1's d orbitals hold 9.63 electrons, and dxy + dx²−y² − (dxz + dyz)/2 − dz² is +0.01, with z along the axis of Vzz; Au2's d orbitals hold 9.69 electrons, and dxy + dx²−y² − (dxz + dyz)/2 − dz² is −0.17, with z along the axis of Vzz; Au3's d orbitals hold 9.63 electrons, and dxy + dx²−y² − (dxz + dyz)/2 − dz² is +0.06, with z along the axis of Vzz. These counts move charge from anions to cations, so they compare only between sites with like neighbours, and to about 0.03 electron. A positive imbalance makes Vzz more positive, but uneven p orbitals, which aren't counted, often outweigh it.", "The gradient at Au1, Au2 and Au3 is less sure than the known error says. Those of linear gold(I) were 11 to 38% too small, and those of square-planar gold(III) up to 1.9 mm/s off, most of all where the measured one is near zero.", "At Ga and Sb, a coarser mesh of k-points may change the gradient by up to a quarter, or by 0.04 × 10²¹ V/m² where it is small.", "Where the asymmetry is near 1, Vzz's sign and axis say little.", "The remaining notes are on the crystal's structure and ground state.", "The crystal's relaxation moved far from the starting structure.", "Started from a learned potential's guess instead, DFT relaxes the crystal into another form, with space group P2_1/m and 21.14 Å³ per atom, which is 7 meV per atom lower, and which the energy above the hull doesn't count."]}, "run_times": {"this_property": ["r²SCAN single point with electric field gradients (10 atoms, 1,760 k-points): 86 s on 16 vCPUs (Intel Xeon).", "r²SCAN single point with electric field gradients on a coarser k-mesh as a check (10 atoms, 832 k-points): 49 s on 16 vCPUs (Intel Xeon).", "r²SCAN single point (10 atoms, 384 k-points): 19 s on 16 vCPUs (Intel Xeon).", "Together these used 41 vCPU-minutes."]}}